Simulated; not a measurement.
{"material": "amorphous SiO₂/largely crystalline HfO₂ with an oxide layer of 75% Ta and 25% Pr", "family": "dipole layers between amorphous silica and largely crystalline hafnia", "design": {"dopant": "Pr", "codopant": "Ta", "share": 75}, "added_cations_1e14_per_cm2": {"Pr": 1.81, "Ta": 5.44}, "method": "Learned potentials made this structure. NEP89 quenched the two films, and PET-MAD relaxed them, and then, with every mass set to 25 u, melted the middle of the stack at 5000 K, held it at 3200 K for 4.5 ps, cooled it to 1400 K in 9 ps and then to 100 K, and relaxed it. r²SCAN in our DFT code at 500 eV (PAW, Γ point, dipole correction) then relaxed it for up to 12 steps, towards 0.12 eV/Å. Atoms tagged 0 stayed where the potentials put them, and those tagged 2 moved as one body. The undoped stacks' and crystalline oxides' values were calculated beforehand in our DFT code, with the same PAW files. A threshold shift is the vacuum step of a blank, which is the same stack with a layer of HfO₂, less this stack's. The learned potential is poor for open 4f shells, so it melted La in place of Pr, and only the DFT relaxation tells the two apart. There Pr is trivalent, with its 4f electrons held in the core, so their levels are left out of the gap.", "check_against_measurements": "This method missed its check: for six elements, differences between mean shifts were 0.32 V off, where 0.25 was allowed and predicting no change gives 0.44. That supports a large change's direction, and not its size. The other quantities are unchecked. No measured shift was compared for Pr.", "limits": "There is no silicon channel, gate metal or fixed charge, and the layer was put at the interface by hand. The potentials have no explicit long-range electrostatics. PET-MAD's energies favour large dipoles more than r²SCAN's do, so it probably exaggerates differences between layers. The slab's free faces can set its gap. The melt's height is fixed by an assumed volume for each oxide, which the added thickness mostly repeats.", "note": "This is one small glass. Its step scatters from glass to glass by 0.6 to 1.2 V, depending on the layer, so only the mean of many is a prediction. A state's shares are as our DFT code divides it among the atoms, and another division would give other shares.", "caution": "Some of these results are doubtful; see the notes after them.", "zero_of_the_shifts": "The blank only adds HfO₂ to HfO₂, which should shift nothing, yet its vacuum step lies 0.26 ± 0.05 V from that of the stack with no layer, for an unknown cause. So the zero of these shifts is unsure by about that much, and those from the blank were mostly more negative than the measured ones. This layer's mean shift is negative from the blank and positive from the stack with no layer, so the calculation doesn't show which way it moves a threshold.", "threshold_shift_of_all_cells_V": {"mean": -0.26, "standard_error": 0.074, "cells": 127, "mean_from_the_stack_with_no_layer": 0.009}, "r2SCAN": {"vacuum_step_hafnia_less_silica_eV": -1.816, "slab_gap_eV": 3.091, "highest_filled_state_shares": {"O": 0.93, "Si": 0.05, "Hf": 0.0, "Ta": 0.0, "Pr": 0.02}, "lowest_empty_state_shares": {"O": 0.36, "Si": 0.0, "Hf": 0.17, "Ta": 0.47, "Pr": 0.0}, "threshold_shift_V": 0.176, "largest_force_left_eV_per_angstrom": 0.04, "dopants": {"Pr": {"effective_coordination_number": 5.67, "oxygen_bond_angstrom": 2.41, "share_of_its_oxygens_on_Si": 0.46, "share_of_its_oxygens_on_Hf": 0.62}, "Ta": {"effective_coordination_number": 4.69, "oxygen_bond_angstrom": 1.912, "share_of_its_oxygens_on_Si": 0.07, "share_of_its_oxygens_on_Hf": 0.82}}, "Si_O_Si_bridges": 43, "oxygens_on_one_Si": 10, "O_O_bonds": 0}, "HSE06_on_that_structure": {"vacuum_step_hafnia_less_silica_eV": -1.936, "slab_gap_eV": 4.247}, "structure_from_the_learned_potentials": {"cell_angstrom": [10.5, 10.5, 30.0], "elements": "O O Si O Si O Si O O O O Si O Si O O Si O O O O O O Si O O O O Si O O O Si Si Si O O Si O O Si O Si O O Si Si O O Si O Si Si O Si Si O O O O O O O O O O O Si O O Si Si O O Hf Hf O O O Hf Hf O O O O Hf Hf O Hf O Hf Hf O O O O O O O Hf Hf O O O O O O O O O Hf Hf O O O Hf Hf O O Hf O Hf O O O O Hf O Hf Hf O Hf Hf O O O O O Hf O Hf O O O O Ta O O O Ta O Pr O O Ta O Ta O O Ta O O O O O Ta Pr O O O", "tags": "00001100111011010101000000110000100001011011001110101111010001100100101011122122111212212221211121221111211112211212122221222111222112221212122111111111111111111111111111", "positions_angstrom": [[2.664, 7.051, 7.697], [5.564, 3.476, 8.168], [6.219, 0.589, 7.198], [2.446, 10.055, 9.108], [6.195, 7.386, 14.016], [8.237, 9.828, 11.595], [6.163, 3.412, 6.667], [1.375, 8.033, 5.664], [1.732, 0.257, 14.694], [6.683, 6.45, 10.266], [10.178, 7.268, 12.65], [8.824, 4.387, 7.486], [6.805, 0.339, 16.354], [3.711, 3.286, 12.023], [7.292, 1.156, 8.31], [0.435, 5.474, 10.884], [5.41, 6.345, 6.174], [4.126, 7.026, 10.103], [6.736, 7.254, 5.865], [0.053, 10.172, 10.237], [0.376, 8.959, 7.915], [8.032, 5.595, 8.165], [9.531, 3.603, 8.726], [0.558, 3.048, 8.748], [3.46, 4.846, 8.746], [6.916, 9.828, 6.463], [4.842, 3.687, 13.117], [6.369, 0.981, 10.677], [0.179, 8.973, 6.317], [4.008, 6.889, 5.48], [3.392, 2.081, 8.768], [5.607, 4.732, 5.85], [1.118, 4.163, 11.472], [7.649, 8.38, 6.656], [3.836, 6.4, 8.624], [9.908, 4.815, 6.345], [5.872, 1.86, 6.201], [9.541, 0.285, 11.299], [5.21, 6.528, 7.773], [1.135, 7.927, 10.332], [9.172, 6.617, 13.827], [7.77, 8.082, 8.266], [5.514, 7.382, 10.897], [9.156, 7.129, 10.167], [9.162, 8.438, 6.018], [3.307, 0.58, 8.146], [7.894, 6.795, 9.237], [7.796, 7.517, 13.811], [8.662, 5.164, 13.394], [0.934, 4.253, 6.239], [3.033, 5.737, 16.013], [4.21, 3.451, 9.032], [7.421, 1.874, 9.788], [2.789, 2.06, 12.545], [1.04, 9.256, 9.369], [6.629, 10.051, 11.343], [0.987, 2.714, 5.618], [4.477, 3.296, 10.616], [1.383, 4.032, 7.769], [1.86, 5.415, 5.606], [4.829, 0.07, 7.894], [1.16, 3.085, 10.234], [8.895, 1.569, 10.524], [2.594, 0.757, 6.691], [7.766, 3.491, 6.686], [5.442, 7.265, 12.533], [0.278, 0.039, 5.81], [2.464, 6.873, 6.077], [5.943, 8.886, 10.482], [0.528, 1.597, 7.999], [10.485, 7.01, 11.064], [1.073, 1.298, 6.47], [4.781, 0.404, 20.477], [4.841, 1.324, 15.026], [0.68, 5.226, 19.658], [2.388, 8.755, 24.099], [0.918, 8.758, 22.706], [10.36, 2.202, 15.354], [8.888, 8.766, 22.499], [2.39, 1.753, 24.099], [2.443, 8.225, 20.832], [9.964, 10.428, 20.882], [0.889, 6.895, 20.807], [1.242, 0.006, 24.52], [4.196, 7.029, 20.875], [2.389, 5.251, 24.097], [10.306, 3.504, 22.984], [6.978, 9.083, 19.062], [7.642, 5.256, 24.083], [3.687, 7.004, 24.469], [5.052, 7.005, 22.994], [2.764, 3.888, 17.339], [3.686, 0.004, 24.474], [10.274, 3.674, 20.754], [5.035, 3.636, 16.34], [4.994, 3.414, 20.921], [8.889, 1.755, 22.501], [7.648, 0.526, 20.435], [0.921, 5.254, 22.701], [5.05, 0.005, 22.996], [8.018, 5.262, 20.473], [3.617, 2.144, 18.049], [0.75, 3.937, 17.672], [4.684, 10.354, 17.595], [3.634, 8.759, 22.513], [3.999, 5.39, 18.205], [2.146, 10.139, 20.634], [3.029, 8.514, 18.891], [7.733, 3.187, 20.519], [6.164, 8.756, 22.7], [5.053, 3.504, 22.993], [1.118, 1.884, 13.677], [2.441, 4.345, 19.691], [6.166, 1.753, 22.707], [5.966, 8.761, 14.961], [10.307, 7.005, 22.982], [3.242, 0.158, 19.12], [8.939, 7.008, 24.452], [6.496, 0.003, 24.518], [7.641, 8.756, 24.085], [8.892, 5.257, 22.498], [6.374, 8.957, 17.215], [1.242, 3.505, 24.52], [8.937, 0.008, 24.462], [3.638, 1.752, 22.513], [6.26, 5.372, 19.571], [9.747, 7.286, 17.244], [1.701, 0.36, 17.732], [7.644, 1.754, 24.089], [10.304, 0.008, 22.986], [3.686, 3.501, 24.469], [6.147, 1.85, 20.257], [9.284, 1.782, 20.361], [6.166, 5.256, 22.699], [6.497, 3.509, 24.514], [1.244, 7.002, 24.515], [9.603, 8.492, 18.969], [8.937, 3.507, 24.454], [4.264, 5.139, 20.239], [3.638, 5.251, 22.513], [4.176, 4.515, 14.773], [0.92, 1.756, 22.704], [6.498, 7.007, 24.513], [8.003, 7.236, 20.809], [5.647, 6.061, 14.838], [6.266, 0.303, 14.412], [4.999, 7.523, 17.303], [10.22, 9.076, 16.411], [8.308, 3.968, 16.615], [3.135, 7.11, 17.398], [5.815, 10.062, 12.736], [6.536, 5.405, 17.227], [9.838, 6.622, 15.324], [2.622, 4.54, 11.988], [9.777, 2.955, 16.926], [9.237, 5.612, 18.888], [8.447, 9.023, 20.278], [6.347, 2.226, 18.293], [7.26, 3.378, 10.273], [1.378, 9.854, 16.234], [2.569, 8.416, 16.133], [1.266, 6.571, 18.021], [7.754, 7.448, 17.01], [2.6, 3.32, 15.381], [7.474, 1.505, 13.822], [5.209, 1.612, 16.959], [8.137, 3.325, 12.394], [10.306, 0.801, 12.618], [9.452, 1.791, 18.344], [0.266, 3.489, 12.662]]}, "structure_after_r2SCAN": {"cell_angstrom": [10.5, 10.5, 30.0], "elements": "O O Si O Si O Si O O O O Si O Si O O Si O O O O O O Si O O O O Si O O O Si Si Si O O Si O O Si O Si O O Si Si O O Si O Si Si O Si Si O O O O O O O O O O O Si O O Si Si O O Hf Hf O O O Hf Hf O O O O Hf Hf O Hf O Hf Hf O O O O O O O Hf Hf O O O O O O O O O Hf Hf O O O Hf Hf O O Hf O Hf O O O O Hf O Hf Hf O Hf Hf O O O O O Hf O Hf O O O O Ta O O O Ta O Pr O O Ta O Ta O O Ta O O O O O Ta Pr O O O", "tags": "00001100111011010101000000110000100001011011001110101111010001100100101011122122111212212221211121221111211112211212122221222111222112221212122111111111111111111111111111", "positions_angstrom": [[2.664, 7.051, 7.697], [5.564, 3.476, 8.168], [6.219, 0.589, 7.198], [2.446, 10.055, 9.108], [6.026, 7.331, 13.886], [8.193, 9.816, 11.472], [6.163, 3.412, 6.667], [1.375, 8.033, 5.664], [1.46, 0.109, 14.408], [6.682, 6.49, 10.24], [10.077, 7.297, 12.605], [8.824, 4.387, 7.486], [6.523, 0.288, 16.259], [3.744, 3.062, 12.004], [7.292, 1.156, 8.31], [0.702, 5.574, 10.961], [5.41, 6.345, 6.174], [4.079, 7.043, 10.08], [6.736, 7.254, 5.865], [0.078, 10.212, 10.248], [0.376, 8.959, 7.915], [8.032, 5.595, 8.165], [9.531, 3.603, 8.726], [0.558, 3.048, 8.748], [3.46, 4.846, 8.746], [6.916, 9.828, 6.463], [4.839, 3.39, 13.145], [6.321, 1.009, 10.64], [0.179, 8.973, 6.317], [4.008, 6.889, 5.48], [3.392, 2.081, 8.768], [5.607, 4.732, 5.85], [1.193, 4.179, 11.507], [7.649, 8.38, 6.656], [3.836, 6.4, 8.624], [9.908, 4.815, 6.345], [5.872, 1.86, 6.201], [9.489, 0.305, 11.233], [5.21, 6.528, 7.773], [1.133, 7.982, 10.344], [9.013, 6.55, 13.658], [7.77, 8.082, 8.266], [5.484, 7.414, 10.805], [9.221, 7.004, 10.113], [9.162, 8.438, 6.018], [3.307, 0.58, 8.146], [7.909, 6.79, 9.225], [7.628, 7.438, 13.713], [8.54, 5.142, 13.112], [0.934, 4.253, 6.239], [2.662, 5.635, 15.743], [4.21, 3.451, 9.032], [7.381, 1.906, 9.761], [2.722, 1.879, 12.38], [1.036, 9.284, 9.364], [6.587, 10.049, 11.232], [0.987, 2.714, 5.618], [4.467, 3.303, 10.612], [1.383, 4.032, 7.769], [1.86, 5.415, 5.606], [4.829, 0.07, 7.894], [1.2, 3.15, 10.23], [8.869, 1.556, 10.4], [2.594, 0.757, 6.691], [7.766, 3.491, 6.686], [5.31, 7.275, 12.414], [0.278, 0.039, 5.81], [2.464, 6.873, 6.077], [5.902, 8.906, 10.344], [0.528, 1.597, 7.999], [10.517, 7.025, 11.054], [1.073, 1.298, 6.47], [4.417, 0.372, 20.203], [4.606, 1.204, 14.812], [0.371, 5.164, 19.396], [2.008, 8.72, 23.83], [0.538, 8.723, 22.437], [10.113, 2.109, 15.19], [8.509, 8.731, 22.23], [2.01, 1.718, 23.83], [2.087, 8.18, 20.552], [9.6, 10.396, 20.622], [0.548, 6.842, 20.54], [0.862, -0.029, 24.251], [3.856, 6.991, 20.609], [2.009, 5.216, 23.828], [9.926, 3.469, 22.715], [6.6, 8.966, 18.887], [7.263, 5.221, 23.814], [3.307, 6.968, 24.2], [4.672, 6.97, 22.724], [2.453, 3.842, 17.032], [3.306, -0.031, 24.205], [9.914, 3.634, 20.489], [4.57, 3.594, 16.059], [4.636, 3.384, 20.655], [8.509, 1.72, 22.232], [7.29, 0.492, 20.13], [0.541, 5.218, 22.432], [4.67, -0.03, 22.727], [7.698, 5.206, 20.19], [3.224, 2.062, 17.748], [0.439, 3.88, 17.4], [4.349, 10.289, 17.358], [3.255, 8.724, 22.244], [3.675, 5.337, 17.929], [1.785, 10.082, 20.346], [2.691, 8.436, 18.621], [7.374, 3.143, 20.276], [5.784, 8.721, 22.431], [4.673, 3.469, 22.724], [1.107, 1.919, 13.652], [2.128, 4.294, 19.413], [5.787, 1.718, 22.438], [5.775, 8.693, 14.822], [9.928, 6.97, 22.713], [2.877, 0.099, 18.829], [8.56, 6.973, 24.182], [6.116, -0.032, 24.249], [7.262, 8.721, 23.816], [8.512, 5.222, 22.229], [6.043, 8.872, 17.026], [0.862, 3.47, 24.251], [8.558, -0.027, 24.193], [3.258, 1.717, 22.244], [5.938, 5.337, 19.302], [9.394, 7.194, 17.021], [1.346, 0.232, 17.436], [7.264, 1.719, 23.82], [9.924, -0.027, 22.717], [3.307, 3.466, 24.2], [5.785, 1.816, 20.0], [8.922, 1.746, 20.094], [5.787, 5.221, 22.43], [6.117, 3.474, 24.245], [0.865, 6.967, 24.246], [9.272, 8.469, 18.708], [8.557, 3.472, 24.186], [3.947, 5.113, 19.963], [3.258, 5.216, 22.244], [3.828, 4.532, 14.405], [0.54, 1.721, 22.435], [6.118, 6.972, 24.244], [7.745, 7.168, 20.555], [5.365, 6.003, 14.637], [6.117, 0.244, 14.293], [4.649, 7.459, 17.044], [9.83, 8.976, 16.121], [7.953, 3.913, 16.308], [2.789, 7.047, 17.125], [5.759, 9.989, 12.61], [6.144, 5.296, 16.956], [9.628, 6.465, 15.171], [2.701, 4.403, 12.219], [9.438, 2.928, 16.682], [8.928, 5.526, 18.609], [8.118, 8.976, 20.022], [5.944, 2.277, 18.049], [7.25, 3.388, 10.302], [0.992, 9.739, 15.938], [2.201, 8.312, 15.85], [0.954, 6.496, 17.799], [7.408, 7.325, 16.803], [2.243, 3.205, 15.02], [7.342, 1.452, 13.795], [4.854, 1.556, 16.718], [8.286, 3.113, 12.375], [10.092, 0.966, 12.56], [9.095, 1.77, 18.092], [0.264, 3.529, 12.637]]}, "notes_on_the_results": {"known_limit": "Where our DFT code holds a lanthanide's 4f shell in the core, it uses pslibrary's PAW files with an added f projector. That projector was set by agreement with VASP, so a repeat in VASP isn't wholly independent. "}, "run_times": ["melt and quench of 2 cells with the learned potential PET-MAD, 64 runs (170 atoms): 3,091 to 5,997 s each on 4 vCPUs (AMD EPYC, Intel Xeon).", "r²SCAN relaxation in our DFT code, 128 runs (170 atoms): 136 to 836 s each on 16 vCPUs (AMD EPYC, Intel Xeon).", "HSE06 single point in our DFT code, 4 runs (170 atoms): 491 to 578 s each on 16 vCPUs (AMD EPYC)."]}